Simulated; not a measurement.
{"material": "amorphous Ni₆₂Ti₃₈", "family": "amorphous metals", "design": {"base": "Ni", "second": "Ti", "second_percent": 38, "third": null, "third_percent": 0, "fourth": null, "fourth_percent": 0}, "nominal_atomic_percent": {"Ni": 62.0, "Ti": 38.0}, "method": "One cell of this glass, which learned potentials quenched from the melt and DFT then relaxed. One cell's values scatter about the glass's. So fast a quench leaves more disorder than a real glass has, and the composition may really crystallise or unmix. VASP then calculated the cells in r²SCAN at one k-point, without spin. A cell counts as relaxed if no force is over 0.15 eV/Å. For the moduli, our DFT code relaxed the atoms of this cell further, to a tolerance of 0.01 eV/Å, in r²SCAN at one k-point, at VASP's volume and with spin treated as in VASP. Atoms moved by up to 0.16 Å, so the moduli are of a slightly different structure from the other values'. Our DFT code then relaxed the atoms again under each of six strains, at ±1%. A cell gives no moduli if an atom then moves by over 0.15 Å. One k-point is coarse for a metal, so a finer mesh could move the moduli either way. The moduli are Voigt's averages, an upper bound. Neighbours are counted within the mean of their solid-angle shells, and their means are over the atoms. The mean bond length averages each kind of bond's median. The formation energy is from the elements' crystals and molecules, whose runs had their own cutoff and k-meshes, with no correction.", "check_against_measurements": {"summary": "Against measurements on amorphous metals, this method's mean error, and its root-mean-square error in a change, were: density 3% high and 9% (31 cases); Young's modulus 9% low and 17% (58 cases, and 2 with no value). Over amorphous materials of all sorts, they were 1% high and 2% for 50 bond lengths, and 1% high and 13% for 53 coordination numbers. No formation energy or thermal conductivity was compared. Magnetisations were compared almost only for alloys rich in Fe, Co and Ni. The spins start parallel, so a dilute alloy can keep a moment here and really be no ferromagnet, as Co₄₅Y₅₅ did, with 0.12 T. Moduli for which DFT relaxed the atoms under strain, as here, weren't compared with measurements. In those that were, a learned potential proposed how the atoms shift, which relaxes them less fully, and so gives stiffer values. So this record's method is probably further below measured moduli, on average, than that comparison shows.", "properties": {"density": {"bar": "missed, with an error in a change of 9%, against a bar of 5.5% and 80% for predicting no change", "least_change_taken_as_resolved": "10%"}, "Young's modulus": {"bar": "unchecked", "least_change_taken_as_resolved": "22%"}}}, "atoms_in_the_cell": {"Ni": 62, "Ti": 38}, "density_g_per_cm3": 7.208, "youngs_modulus_gpa": 112.728, "mean_coordination": 12.38, "mean_bond_length_angstrom": 2.618, "formation_energy_ev_per_atom": -0.335, "bulk_modulus_gpa": 180.896, "shear_modulus_gpa": 40.371, "failures": [], "structure_from_the_learned_potential": {"cubic_cell_side_angstrom": 10.837, "positions_angstrom": {"Ni": [[8.05, 10.103, 0.12], [6.288, 7.728, 6.62], [4.349, 7.341, 9.941], [7.665, 3.517, 5.849], [3.184, 0.31, 1.66], [1.035, 5.208, 8.786], [6.794, 7.86, 3.41], [6.005, 10.403, 6.414], [4.115, 8.815, 2.577], [3.46, 10.766, 6.363], [10.278, 7.671, 5.576], [1.42, 6.305, 6.115], [0.15, 8.68, 3.488], [5.92, 9.203, 10.289], [9.912, 0.57, 1.222], [7.903, 7.919, 0.99], [10.416, 4.823, 1.865], [0.059, 5.758, 4.158], [4.53, 4.922, 1.484], [5.213, 3.749, 6.869], [7.081, 2.626, 3.475], [1.904, 8.969, 1.768], [3.321, 1.115, 10.142], [9.201, 3.145, 8.025], [6.78, 5.356, 2.926], [7.572, 1.006, 1.709], [0.153, 1.695, 9.643], [3.799, 7.085, 5.995], [2.158, 3.142, 9.57], [2.586, 7.105, 8.144], [8.103, 0.773, 6.029], [4.596, 6.523, 3.484], [9.96, 2.574, 5.672], [1.206, 3.821, 5.204], [10.33, 6.499, 0.009], [9.062, 8.178, 9.573], [0.881, 2.755, 7.508], [4.917, 6.019, 7.932], [9.098, 5.632, 8.986], [3.18, 6.849, 1.404], [4.859, 0.066, 8.533], [10.025, 10.382, 9.547], [8.184, 6.222, 5.104], [5.326, 1.466, 2.251], [1.098, 9.06, 9.061], [8.512, 7.255, 7.265], [1.229, 10.746, 0.141], [0.047, 2.76, 3.325], [8.698, 9.675, 2.74], [5.986, 5.323, 10.22], [2.313, 9.766, 4.287], [9.908, 9.307, 7.359], [7.702, 3.686, 9.868], [5.159, 3.115, 9.562], [3.273, 5.035, 4.844], [2.427, 2.26, 3.187], [3.424, 2.657, 5.418], [6.718, 0.001, 4.025], [1.599, 4.891, 0.458], [0.786, 6.835, 1.996], [9.046, 2.95, 1.422], [10.429, 10.348, 5.124]], "Ti": [[3.546, 5.106, 9.858], [10.807, 7.183, 8.086], [5.808, 0.887, 10.537], [9.962, 0.855, 7.451], [7.193, 4.957, 7.749], [2.75, 4.626, 7.148], [5.845, 5.665, 5.357], [7.531, 10.041, 8.416], [9.2, 7.113, 2.991], [1.383, 1.276, 5.499], [5.847, 1.828, 5.467], [8.599, 1.492, 10.159], [4.0, 0.525, 3.935], [0.832, 0.098, 2.79], [1.587, 8.939, 6.406], [10.362, 8.952, 0.867], [1.738, 7.284, 10.482], [8.883, 4.217, 3.708], [3.672, 2.791, 0.957], [10.359, 3.969, 10.154], [1.872, 0.277, 8.429], [5.632, 7.084, 1.205], [0.966, 2.338, 1.062], [4.428, 8.713, 7.839], [6.184, 9.818, 1.925], [3.75, 2.054, 7.781], [4.768, 3.68, 3.539], [9.073, 1.148, 3.749], [6.902, 2.019, 7.959], [3.54, 9.534, 10.715], [4.967, 8.811, 4.845], [8.238, 5.524, 0.707], [2.025, 4.694, 2.811], [6.526, 3.379, 1.168], [2.261, 7.337, 3.907], [8.14, 9.088, 5.35], [6.863, 7.297, 9.211], [10.081, 4.96, 6.471]]}}, "structure_relaxed_by_dft": {"cubic_cell_side_angstrom": 10.793, "positions_angstrom": {"Ni": [[8.014, 10.06, 0.074], [6.253, 7.707, 6.641], [4.334, 7.331, 9.93], [7.557, 3.528, 5.812], [3.24, 0.335, 1.597], [0.917, 5.156, 8.745], [6.733, 7.92, 3.432], [6.033, 10.297, 6.398], [4.116, 8.788, 2.577], [3.464, 10.775, 6.296], [10.251, 7.636, 5.582], [1.431, 6.274, 6.106], [0.112, 8.645, 3.475], [5.884, 9.232, 10.166], [9.926, 0.602, 1.15], [7.857, 7.89, 0.937], [10.371, 4.799, 1.9], [0.032, 5.749, 4.154], [4.602, 4.898, 1.604], [5.147, 3.765, 6.717], [7.126, 2.45, 3.564], [1.934, 8.934, 1.775], [3.262, 1.15, 10.062], [9.169, 3.191, 7.997], [6.799, 5.446, 2.911], [7.576, 0.983, 1.671], [0.162, 1.708, 9.577], [3.804, 7.017, 6.028], [2.14, 3.166, 9.511], [2.57, 7.036, 8.166], [8.054, 0.823, 5.84], [4.564, 6.513, 3.511], [9.87, 2.582, 5.609], [1.185, 3.825, 5.181], [10.283, 6.46, 0.016], [9.11, 8.165, 9.547], [0.865, 2.752, 7.457], [4.885, 5.962, 7.953], [9.093, 5.582, 8.926], [3.164, 6.771, 1.432], [4.866, 0.135, 8.447], [10.041, 10.347, 9.503], [8.201, 6.194, 5.113], [5.349, 1.45, 2.304], [1.193, 9.016, 8.993], [8.478, 7.313, 7.282], [1.239, 10.683, 0.129], [0.084, 2.757, 3.283], [8.626, 9.604, 2.688], [5.945, 5.297, 10.222], [2.263, 9.669, 4.317], [9.958, 9.315, 7.34], [7.622, 3.631, 9.807], [5.117, 3.153, 9.426], [3.335, 4.947, 4.894], [2.446, 2.271, 3.145], [3.351, 2.578, 5.429], [6.657, 10.676, 3.977], [1.549, 4.894, 0.467], [0.745, 6.818, 2.001], [9.027, 2.926, 1.405], [10.443, 10.28, 5.134]], "Ti": [[3.521, 5.094, 9.924], [10.773, 7.164, 8.043], [5.716, 0.985, 10.504], [9.773, 0.905, 7.433], [7.13, 4.987, 7.725], [2.728, 4.618, 7.194], [5.875, 5.714, 5.324], [7.516, 9.956, 8.339], [9.115, 7.074, 2.976], [1.283, 1.277, 5.406], [5.741, 1.685, 5.475], [8.541, 1.467, 10.1], [3.893, 0.498, 3.887], [0.885, 0.077, 2.756], [1.649, 8.828, 6.382], [10.312, 8.925, 0.897], [1.732, 7.284, 10.48], [8.803, 4.175, 3.67], [3.727, 2.808, 0.984], [10.28, 3.923, 10.196], [1.76, 0.283, 8.305], [5.597, 7.066, 1.219], [1.053, 2.308, 1.038], [4.406, 8.687, 7.851], [6.127, 9.816, 1.816], [3.707, 2.067, 7.753], [4.842, 3.622, 3.659], [9.152, 1.055, 3.648], [6.898, 2.045, 7.881], [3.53, 9.547, 10.63], [4.855, 8.799, 4.881], [8.201, 5.488, 0.714], [2.078, 4.695, 2.819], [6.543, 3.378, 1.234], [2.243, 7.272, 3.902], [8.129, 9.04, 5.343], [6.881, 7.286, 9.243], [10.021, 4.938, 6.424]]}}, "run_times": ["tight r²SCAN relaxation in our DFT code, 6 runs (100 atoms): 43 to 81 s each on 16 vCPUs (Intel Xeon).", "r²SCAN relaxations in our DFT code at a strain of each sign, 32 runs (100 atoms): 51 to 246 s each on 16 vCPUs (AMD EPYC, Intel Xeon)."]}